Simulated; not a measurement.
{"formula": "Mg2RhAl4Ge2", "space_group": "I4/mmm", "property": "optical response and colour of a metal", "method": {"name": "r²SCAN", "program": "dft", "known_error": "In our tests on 21 metals, its reflectance near 633 nm missed the measured one by 4 percentage points in the median, but by 19 to 28 in copper, TiN and AuAl₂, and in an earlier test by 38 in VN."}, "notes": ["The spectrum is that of independent particles, without local fields or spin–orbit coupling. The free electrons' damping isn't calculated, but taken as 0.1 eV. The transitions between bands are smeared by 0.1 eV, and their lifetimes, which would smooth peaks and dips, are left out.", "A reflectance is a flat surface's at normal incidence, and the colour is that of its mirror reflection in daylight. They and ε are means over polarisations. The film is free-standing and has that mean ε, and the sunlight is AM1.5G. The sphere is far smaller than the wavelength, and a value for a range is a mean over photon energy.", "The lowest plasmon is taken as the first energy at which ε₁ rises through zero with an ε₂ under 2, or under 5 if that zero is sharp. The strongest peak of energy loss can lie far higher. Over 8 eV ε₁ often grazes zero, so the plasmon can be many eV wide, and another zero could have counted. Its energy hasn't been tested against measurement."], "values": {"unscreened_plasma_energy_of_free_electrons_eV": 3.39, "least_unscreened_plasma_energy_over_polarisations_eV": 1.88, "polarisation_of_plasmon_and_onset": "across c", "lowest_plasmon_eV": 15.97, "interband_onset_eV": null, "reflectance_percent": {"450 nm": 63, "550 nm": 54, "633 nm": 51, "650 nm": 51}, "permittivity_at_633_nm": {"ε1": 22, "ε2": 21}, "interband_ε2": {"0.5 eV": 16, "0.75 eV": 18, "1 eV": 10, "1.25 eV": 11, "1.5 eV": 10, "2 eV": 21, "3 eV": 28, "5 eV": 8.3}, "colour_CIELAB": {"L*": 78, "a*": 0, "b*": -8, "C*": 8}, "sunlight_absorbed_by_an_opaque_piece_percent": 49, "daylight_through_a_10_nm_film_percent": 14, "width_of_hyperbolic_range_eV": 0.0, "absorption_of_a_small_sphere_in_water_um2_per_um3": {"400 to 700 nm": 6.3, "700 to 1350 nm": 3.6}, "mean_interband_ε2_from_800_to_2500_nm": 13}, "structure": {"cell": {"a": 4.064, "c": 19.386}, "sites": [["Mg", "4e", 0, 0, 0.1945], ["Rh", "2a", 0, 0, 0], ["Al", "8g", 0, 0.5, 0.0734], ["Ge", "4e", 0, 0, 0.3342]], "relaxed_in": "r²SCAN", "starting_structure": "a calculated one, made by putting other elements into a structure from the Materials Project or the Crystallography Open Database and relaxing it with the learned potential PET-OMat"}, "ground_state": {"method": "r²SCAN", "program": "dft", "energy_above_hull_meV_per_atom": 24, "magnetic_order": "none"}, "notes_on_the_results": {"notes": ["The free electrons' plasma energy is 3.39 eV (3.9 across c and 1.9 along c). The plasmon is given for light polarised across c, where the crystal conducts best. That polarisation's ε₁ first rises through zero at 0.93 eV, but with an ε₂ of 12 that is too damped to count as a plasmon. The lowest zero that is sharp, or has little loss, is the plasmon at 15.97 eV.", "Up to 8 eV, the mean ε₂ of the transitions between bands has a local peak of 39 at 2.6 eV. For light polarised across c, the ε₂ of the transitions between bands is already over 1 at 0.3 eV, the lowest energy that is looked at, so no onset is given. A clear window, in which it stays under 1 just above the plasmon, is looked for only where the plasmon lies under 5 eV.", "Between 0.5 and 5 eV, a small sphere of it in water absorbs with its most prominent peak at 0.93 eV, where its cross-section for each volume is 5.6 μm² per μm³ and ε is −0.20 + 12i for the polarisation that absorbs most. By 5 eV that cross-section has risen further, to 56. The sphere's plasmon needs ε₁ near −3.5 and a small ε₂.", "From 0.37 eV to 0.93 eV, ε₁ is negative for one polarisation and positive for another, and that is the widest of several such stretches. But to count as hyperbolic it has to be larger in size than ε₂ in both, and no such range is 0.05 eV wide. Within that stretch it comes nearest at 0.54 eV, where ε is −21 + 27i across c and 14 + 19i along c."]}, "run_times": {"this_property": ["r²SCAN single point with independent-particle optics (9 atoms, 512 k-points, 93 bands, k·p interpolation between the k-points): 59 s on 4 vCPUs (AMD EPYC)."]}}